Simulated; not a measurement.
{"formula": "BaAgZn2", "space_group": "Cmcm", "property": "relaxed structure and formation energy", "method": {"name": "r²SCAN", "program": "dft", "known_error": "On alloys and other crystals with few anions or none in our tests, it missed measured formation enthalpies by 0.05 eV per atom and volumes by 1.5% on average. Its competing phases and elements may have used any of our builds. Put on one zero, their energies agreed within 0.13 meV per atom in nine of ten, but about one magnetic run in fifty ended in another state."}, "notes": ["A learned potential took the relaxation's first steps, and DFT finished it. No distortion of lower symmetry was looked for, except any that an order of spins or orbitals brings, so the crystal may be unstable against one.", "The hull is built from a list of measured and predicted phases of these elements, in the same method. Most of those were relaxed by a learned potential and then loosely by DFT, which in a few left the potential's cell as it was.", "In our tests the cohesive energies of 22 transition metals missed by 0.4 eV per atom on average, and a compound carries its elements' errors in proportion.", "The states at the Fermi level are averaged over about 0.1 eV.", "The formation energy is relative to bcc Ba, fcc Ag and hcp Zn.", "Our list of phases has no other structure of this formula, so none was compared."], "structure": {"cell": {"a": 4.289, "b": 11.905, "c": 7.86}, "sites": [["Ba", "4c", 0, 0.0435, 0.25], ["Ag", "4c", 0, 0.7719, 0.25], ["Zn", "8f", 0, 0.3161, 0.0605]], "relaxed_in": "r²SCAN", "before_relaxation": {"source": "a calculated one from the Alexandria database", "space_group": "Cmcm", "cell": {"a": 4.39, "b": 11.921, "c": 7.882}, "sites": [["Ba", "4c", 0, 0.0485, 0.25], ["Ag", "4c", 0, 0.7739, 0.25], ["Zn", "8f", 0, 0.3233, 0.0603]]}}, "values": {"formation_energy_eV_per_atom": -0.196, "energy_above_hull_meV_per_atom": 74, "cohesive_energy_eV_per_atom": 2.16, "band_gap_eV": 0.0, "states_at_fermi_level_per_eV_per_atom": 0.5, "unenhanced_sommerfeld_coefficient_mJ_per_K2_per_mol_of_atoms": 1.17, "density_g_per_cm3": 6.22, "volume_Å3_per_atom": 25.09, "magnetic_order": "none", "dimensions_of_bonding": 3, "is_polar": false, "nearest_neighbours_Å": {"Ag–Zn": 2.66, "Ba–Ag": 3.23}, "neighbours": {"Ba": "3 Ag (1 at 3.23 and 2 at 3.46 Å), 10 Zn (2 at 3.57, 4 at 3.65 and 4 at 3.76 Å) and 2 Ba at 4.06 Å", "Ag": "6 Zn at 2.66 Å and 3 Ba (1 at 3.23 and 2 at 3.46 Å)", "Zn": "3 Ag at 2.66 Å, 3 Zn (2 at 2.83 and 1 at 2.98 Å) and 5 Ba (1 at 3.57, 2 at 3.65 and 2 at 3.76 Å)"}, "lowest_mixture_of_other_formulas": [{"formula": "BaZn5", "space_group": "Cmcm", "share_of_atoms": 0.6, "formation_energy_eV_per_atom": -0.26, "structure_is_from": "the Materials Project"}, {"formula": "BaAg2", "space_group": "P6/mmm", "share_of_atoms": 0.3, "formation_energy_eV_per_atom": -0.291, "structure_is_from": "the Materials Project"}, {"formula": "BaAg", "space_group": "Pnma", "share_of_atoms": 0.1, "formation_energy_eV_per_atom": -0.267, "structure_is_from": "the Materials Project"}], "energy_above_that_mixture_meV_per_atom": 74}, "notes_on_the_results": {"notes": ["The BaAg₂ in the mixture lies 7 meV per atom below a measured form, which is in space group Imma (COD 2009180).", "No lower state came from starting with parallel spins."]}, "run_times": {"relaxation_and_ground_state": ["The learned potential PET-MAD, first guess at the structure, which DFT may not use (8 atoms): 13 s on 4 vCPUs (AMD EPYC).", "r²SCAN single point, 5 runs (8 atoms): from 13 s (162 k-points, light settings) to 30 s (540 k-points) on 4 vCPUs (Intel Xeon), summing to 1.8 min.", "r²SCAN relaxation, 2 runs (8 atoms): 18 s (240 k-points, 7 steps) and 25 s (540 k-points, 5 steps) on 16 vCPUs (Intel Xeon).", "r²SCAN single point with band energies (8 atoms, 240 k-points, bands at 208 k-points): 7 s on 16 vCPUs (AMD EPYC).", "Together these used 21 vCPU-minutes."]}}